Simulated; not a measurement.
{"formula": "ZrVB4", "space_group": "P6/mmm", "property": "relaxed structure and formation energy", "method": {"name": "r²SCAN", "program": "dft", "known_error": "On alloys and other crystals with few anions or none in our tests, it missed measured formation enthalpies by 0.05 eV per atom and volumes by 1.5% on average. Its competing phases and elements may have used any of our builds. Put on one zero, their energies agreed within 0.13 meV per atom in nine of ten, but about one magnetic run in fifty ended in another state."}, "notes": ["A learned potential took the relaxation's first steps, and DFT finished it. No distortion of lower symmetry was looked for, except any that an order of spins or orbitals brings, so the crystal may be unstable against one.", "The hull is built from a list of measured and predicted phases of these elements, in the same method. Most of those were relaxed by a learned potential and then loosely by DFT, which in a few left the potential's cell as it was.", "In our tests the cohesive energies of 22 transition metals missed by 0.4 eV per atom on average, and a compound carries its elements' errors in proportion.", "The states at the Fermi level are averaged over about 0.1 eV.", "The formation energy is relative to ω-Zr (lower in r²SCAN than its usual form), bcc V and α-rhombohedral B.", "Our list of phases has no other structure of this formula, so none was compared.", "This is the lowest state found from six collinear starts."], "values": {"formation_energy_eV_per_atom": -0.872, "energy_above_hull_meV_per_atom": 46, "cohesive_energy_eV_per_atom": 6.73, "band_gap_eV": 0.0, "states_at_fermi_level_per_eV_per_atom": 0.3, "unenhanced_sommerfeld_coefficient_mJ_per_K2_per_mol_of_atoms": 0.71, "density_g_per_cm3": 5.71, "volume_Å3_per_atom": 8.99, "magnetic_order": "none", "dimensions_of_bonding": 3, "is_polar": false, "nearest_neighbours_Å": {"B–B": 1.78, "V–B": 2.32, "Zr–B": 2.53}, "neighbours": {"Zr": "12 B at 2.53 Å, 6 Zr at 3.08 Å and 2 V at 3.29 Å", "V": "12 B at 2.32 Å, 6 V at 3.08 Å and 2 Zr at 3.29 Å", "B": "3 B at 1.78 Å, 3 V at 2.32 Å and 3 Zr at 2.53 Å"}, "lowest_mixture_of_other_formulas": [{"formula": "VB2", "space_group": "P6/mmm", "share_of_atoms": 0.5, "formation_energy_eV_per_atom": -0.774, "structure_is_from": "the Materials Project"}, {"formula": "ZrB2", "space_group": "P6/mmm", "share_of_atoms": 0.5, "formation_energy_eV_per_atom": -1.063, "structure_is_from": "the Materials Project"}], "energy_above_that_mixture_meV_per_atom": 46}, "structure": {"cell": {"a": 3.076, "c": 6.583}, "sites": [["Zr", "1a", 0, 0, 0], ["V", "1b", 0, 0, 0.5], ["B", "4h", "1/3", "2/3", 0.2731]], "relaxed_in": "r²SCAN", "before_relaxation": {"source": "a calculated one from the Open Quantum Materials Database", "space_group": "P6/mmm", "cell": {"a": 3.084, "c": 6.58}, "sites": [["Zr", "1a", 0, 0, 0], ["V", "1b", 0, 0, 0.5], ["B", "4h", "1/3", "2/3", 0.2732]]}}, "notes_on_the_results": {"notes": ["The relaxed crystal is itself among the listed phases, one built by analogy with a form of ZrTaB₄."]}, "run_times": {"relaxation_and_ground_state": ["The learned potential PET-OMat, first guess at the structure, which DFT may not use (6 atoms): 11 s on 4 vCPUs (AMD EPYC).", "r²SCAN single point, 7 runs: from 6 s (6 atoms, 864 k-points, light settings) to 11 s (12 atoms, 432 k-points, spin-polarised, light settings) on 4 vCPUs (AMD EPYC), summing to 58 s.", "r²SCAN single point, 4 runs (12 atoms, spin-polarised): from 10 s (432 k-points, light settings) to 15 s (1,024 k-points) on 16 vCPUs (AMD EPYC), summing to 50 s.", "r²SCAN relaxation, 2 runs (6 atoms): 6 s (864 k-points, 5 steps) and 16 s (2,048 k-points, 4 steps) on 4 vCPUs (AMD EPYC).", "r²SCAN relaxation (12 atoms, 1,024 k-points, 4 steps): 14 s on 16 vCPUs (AMD EPYC).", "r²SCAN single point with band energies (6 atoms, 1,014 k-points, bands at 300 k-points): 9 s on 4 vCPUs (AMD EPYC).", "Together these used 24 vCPU-minutes."]}}